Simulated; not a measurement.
{"formula": "MnGa2S4", "space_group": "C2/c", "property": "relaxed structure and formation energy", "method": {"name": "r²SCAN", "program": "dft", "known_error": "On compounds other than oxides and halides in our tests, it missed measured formation enthalpies by 0.06 eV per atom and volumes by 1.6% on average. Its competing phases and elements may have used one too. Put on one zero, their energies agreed within 0.13 meV per atom in nine of ten, but about one magnetic run in fifty ended in another state."}, "notes": ["A learned potential took the relaxation's first steps, and DFT finished it. No distortion of lower symmetry was looked for, except any that an order of spins or orbitals brings, so the crystal may be unstable against one.", "The hull is built from a list of measured and predicted phases of these elements, in the same method. Most of those were relaxed by a learned potential and then loosely by DFT, which in a few left the potential's cell as it was.", "In our tests the cohesive energies of 22 transition metals missed by 0.4 eV per atom on average, and a compound carries its elements' errors in proportion.", "A label such as Mn1 counts that element's sites, in the structure's order.", "A real form can lie above another if it is made at high pressure or temperature. DFT can also misrank two forms, as r²SCAN puts rutile above anatase, and hcp Co above bcc.", "Its gap is called direct or indirect in the zone of the magnetic cell, which is twice as large as the crystal's primitive cell and folds its bands.", "r²SCAN can choose the wrong magnetic order, or give one to a crystal that really has none."], "caution": "Some of these results are doubtful; see the notes after them.", "structure": {"cell": {"a": 12.857, "b": 22.582, "c": 6.398, "beta": 108.42}, "sites": [["Mn", "4e", 0, 0.0442, 0.25], ["Mn", "4e", 0, 0.2184, 0.25], ["Mn", "4e", 0, 0.8703, 0.25], ["Ga", "8f", 0.186, 0.2992, 0.8545], ["Ga", "8f", 0.2101, 0.3744, 0.3834], ["Ga", "8f", 0.2145, 0.4596, 0.8849], ["S", "8f", 0.106, 0.0441, 0.9803], ["S", "8f", 0.1077, 0.1325, 0.4813], ["S", "8f", 0.117, 0.3014, 0.4882], ["S", "8f", 0.1293, 0.3819, 1.0024], ["S", "8f", 0.1278, 0.2165, 0.9965], ["S", "8f", 0.138, 0.4592, 0.5021]], "relaxed_in": "r²SCAN", "before_relaxation": {"source": "a measured one from the Crystallography Open Database", "space_group": "C2/c", "cell": {"a": 12.746, "b": 22.609, "c": 6.394, "beta": 108.78}, "sites": [["Mn", "4e", 0, 0.0437, 0.25], ["Mn", "4e", 0, 0.2176, 0.25], ["Mn", "4e", 0, 0.8707, 0.25], ["Ga", "8f", 0.1847, 0.2995, 0.854], ["Ga", "8f", 0.2068, 0.375, 0.3805], ["Ga", "8f", 0.2103, 0.4598, 0.8812], ["S", "8f", 0.1088, 0.0441, 0.9827], ["S", "8f", 0.1097, 0.132, 0.4819], ["S", "8f", 0.1154, 0.3017, 0.487], ["S", "8f", 0.1253, 0.3818, 0.9986], ["S", "8f", 0.1279, 0.2167, 0.9954], ["S", "8f", 0.1323, 0.4594, 0.4984]]}}, "values": {"formation_energy_eV_per_atom": -0.905, "energy_above_hull_meV_per_atom": 14, "cohesive_energy_eV_per_atom": 3.87, "band_gap_eV": 1.65, "gap_is_direct": false, "least_direct_gap_eV": 1.74, "density_g_per_cm3": 3.65, "volume_Å3_per_atom": 20.98, "magnetic_order": "antiferromagnetic", "kind_of_order_is_decided_in_this_method": true, "net_moment_μB_per_formula_unit": 0.0, "dimensions_of_bonding": 3, "is_polar": false, "nearest_neighbours_Å": {"Ga–S": 2.2, "Mn–S": 2.51}, "neighbours": {"Mn1": "6 S (2 at 2.51, 2 at 2.60 and 2 at 2.61 Å) [MnS₆ octahedron, angles 80 to 100°]", "Mn2 and Mn3": "6 S at 2.53 to 2.72 Å [MnS₆ octahedron, angles 81 to 96°]", "Ga1, Ga2 and Ga3": "4 S at 2.20 to 2.36 Å [GaS₄ tetrahedron, angles 98 to 118°]", "S1 and S2": "1 Ga at 2.20 to 2.23 Å and 3 Mn at 2.51 to 2.61 Å", "S3": "2 Ga at 2.23 and 2.26 Å (105° apart) and 1 Mn at 2.58 Å", "S4 and S6": "3 Ga at 2.31 to 2.36 Å", "S5": "2 Ga at 2.30 and 2.31 Å (82° apart) and 2 Mn at 2.65 and 2.72 Å"}, "shortest_distances_of_other_pairs_Å": {"Ga–Ga": 3.03, "Mn–Mn": 3.74}, "lowest_mixture_of_other_formulas": [{"formula": "MnGa6S10", "space_group": "C2", "share_of_atoms": 0.809, "formation_energy_eV_per_atom": -0.852, "structure_is_by_analogy": true}, {"formula": "MnS", "space_group": "F-43m", "share_of_atoms": 0.191, "formation_energy_eV_per_atom": -1.12, "structure_is_from": "the Materials Project"}], "energy_above_that_mixture_meV_per_atom": -2}, "measured": ["Measured at an unlisted temperature: a = 12.746 Å, b = 22.609 Å, c = 6.394 Å and β = 108.78° (Rimet et al., Solid State Communications 37, 693, 1981; COD 1530645). The relaxed volume is 1.0% larger. In the measured cell, the relaxed fractional coordinates put every atom within 0.07 Å of its measured place.", "Measured on MnGa2S4 (I-4): band gap 3.47 eV (single crystal, in the basal plane, spectroscopic ellipsometry).", "Measured on MnGa2S4 (I-4): band gap 3.75 eV (single crystal, along c, spectroscopic ellipsometry).", "Measured: density 3.6 g/cm³ (α, X-ray density).", "Measured: volume 20.77 Å³/atom (diffraction)."], "notes_on_the_results": {"notes": ["Through its 6 S, Mn1 shares edges with 6 Mn, and corners with 6 Ga. Through its 6 S, Mn2 shares edges with 3 Mn, and corners with 10 Ga. Through its 6 S, Mn3 shares edges with 5 Mn, and corners with 8 Ga. Through its 4 S, Ga1 shares an edge with 1 Ga, and corners with 5 Mn and 3 Ga (Ga–S–Ga 104 to 106°). Through its 4 S, Ga2 shares corners with 4 Mn and 5 Ga (Ga–S–Ga 105 to 107°). Through its 4 S, Ga3 shares corners with 3 Mn and 6 Ga (Ga–S–Ga 104 to 107°).", "The formation energy is relative to antiferromagnetic δ-Mn (lower in r²SCAN than its usual form), α-Ga and orthorhombic S₈.", "The crystal lies 14 meV per atom above another structure of this formula, one from the Materials Project in space group I-4. That structure has a formation energy of −0.919 eV per atom and 21.8 Å³ per atom, and is listed with 7 atoms in its primitive cell. On its own mesh of k-points, that structure's gap is 2.1 eV in r²SCAN (a full calculation may find another magnetic order, and a gap that differs by about 1 eV). The Materials Project or the COD lists a sample in that space group.", "The MnS in the mixture lies 45 meV per atom below its usual form, which is in space group Fm-3m (COD 9008675).", "The relaxed crystal is itself among the listed phases, one from the Materials Project, and the Materials Project or the COD lists a sample in its space group.", "Without a U, the gap in r²SCAN of a compound with moments on an open d shell can be several times too narrow."]}, "run_times": {"relaxation_and_ground_state": ["The learned potential PET-OMat, first guess at the structure, which DFT may not use (42 atoms): 13 s on 4 vCPUs (Intel Xeon).", "r²SCAN single point, 54 runs (spin-polarised): from 15 s (42 atoms, 12 k-points, light settings) to 3.1 min (84 atoms, 24 k-points) on 16 vCPUs (AMD EPYC), summing to 30 min.", "r²SCAN relaxation (42 atoms, 12 k-points, spin-polarised, 5 steps): 53 s on 16 vCPUs (AMD EPYC).", "r²SCAN single point with band energies, 2 runs (84 atoms, 24 k-points, spin-polarised): 4.2 min (bands at 34 k-points) and 5.9 min (bands at 55 k-points) on 16 vCPUs (AMD EPYC).", "Together these used 11 vCPU-hours."]}}